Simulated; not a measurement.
{"formula": "Ca2LaAl6", "space_group": "P6/mmm", "property": "orbital make-up of the electronic states", "method": {"name": "r²SCAN, with Löwdin's projections of the states", "program": "our DFT code", "known_error": "In our tests on 61 crystals, our DFT code and VASP agreed within 0.05 eV on a centre and 1 point on a share nine times in ten, but another choice of orbitals often changes a share by 10 to 60% of itself, and typically moves a centre by 0.1 eV, or by 0.3 for an early metal's d and 0.7 for a metal's p."}, "notes": ["Our DFT code projects the states on free atoms' orbitals, made orthogonal by Löwdin's method, and our own script averages over energy, so counts and shares are approximate.", "A shell's centre is the mean energy of the middle 80% of its filled states, over all its element's atoms, and its marks are the means around their 10% and 90% points. Its count includes its share of the bonds, so a formally empty shell has one too.", "Energies are from the Fermi level, and states are counted down to −12 eV, or −17 for La 5d and Al 3p. A shell may have gaps between its marks, so its centre is a mean and needn't be a level. Weight in a distant band can pull a mark far out, and the centre too.", "Densities of states are of both spins, and are converged to about 5%, except beside narrow peaks and in dips. Those at the Fermi level are averaged over about 0.1 eV, so beside a steep edge they take in its tail.", "The rest of the states lies in shells that aren't named, such as most elements' outer s, or in no orbital, as between the atoms. Most metals' empty p shells aren't projected on, so their neighbours' counts and shares take in part of that weight.", "The empty d shell of Ca is projected on for the shares, and not for the counts.", "The d shells of Ca and La are wide enough to take in part of the neighbours' states, so their weight in the filled states and at the Fermi level can be too high.", "The f shell of La is empty in the free atom, so its count is mixed in from other states, and its weight in the filled states and at the Fermi level depends much on the projection."], "structure": {"cell": {"a": 7.989, "c": 3.825}, "sites": [["Ca", "2c", "1/3", "2/3", 0], ["La", "1a", 0, 0, 0], ["Al", "6k", 0.3346, 0, 0.5]], "relaxed_in": "r²SCAN", "starting_structure": "a calculated one from the Alexandria database"}, "values": {"filled_shells": {"La 5d": {"electrons_per_atom": 2.5, "centre_eV": -1.95, "lower_mark_eV": -5.7, "upper_mark_eV": -0.2}, "La 4f": {"electrons_per_atom": 0.1, "centre_eV": -1.54, "lower_mark_eV": -4.1, "upper_mark_eV": -0.2}, "Al 3p": {"electrons_per_atom": 2.4, "centre_eV": -2.37, "lower_mark_eV": -5.8, "upper_mark_eV": -0.5}}, "states_at_the_fermi_level_per_eV_per_atom": 0.46, "mean_states_per_eV_per_atom_in_ranges_from_the_fermi_level": {"−1.5 to 0 eV": 0.52, "−0.3 to 0 eV": 0.52, "0 to 0.3 eV": 0.4, "0 to 1.5 eV": 0.46}, "shares_at_the_fermi_level_percent": {"Al 3p": 43, "La 5d": 26, "Ca 3d": 21, "La 4f": 2, "the rest": 9}, "states_at_the_fermi_level_per_eV_per_atom_of_its_element": {"Ca 3d": 0.44, "La 5d": 1.05, "La 4f": 0.064, "Al 3p": 0.29}}, "ground_state": {"method": "r²SCAN", "program": "our DFT code", "energy_above_hull_meV_per_atom": 78, "magnetic_order": "none"}, "notes_on_the_results": {"notes": ["Within 1.5 eV of the Fermi level the density of states, per eV and atom and averaged over about 0.1 eV, is highest (0.71) at −1.45 eV. Within 1.5 eV of the Fermi level it is lowest (0.39) at +0.15 eV."]}, "run_times": {"this_property": ["Our DFT code, r²SCAN single point with density of states, 2 runs (9 atoms, 225 k-points, 1,700-point k-mesh for the density of states): 9 to 10 s each on 16 vCPUs (Intel Xeon).", "Of these, the runs added for the analysis of the shells (methods run: r²SCAN) used 2.4 vCPU-minutes.", "Of these, the runs added for the analysis of the Fermi level (methods run: r²SCAN) used 2.7 vCPU-minutes.", "A calculation may also rest on runs that weren't added for it."]}}